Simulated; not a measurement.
{"formula": "Cs4CePm3S8", "space_group": "R-3m", "property": "effective masses", "method": {"name": "r²SCAN+rVV10 without spin–orbit coupling or phonons, as the bare bands' conductivity masses, averaged over each edge's carriers at 300 K", "program": "Our DFT code and BoltzTraP2 26.3.1", "known_error": "We have no test on magnets or on bands as narrow as its holes', whose masses depend strongly on the functional, and whose real carriers often hop as small polarons."}, "notes": ["A carrier's mass is the harmonic mean over directions.", "The distance to the next band is the least at one k-point, among the states within 0.1 eV of the edge.", "A density-of-states mass is that of one band with both spins which would hold as many carriers.", "Real 4f levels, which are left out, can lie within the gap, and then take the place of a band edge.", "The moments are held in their order, which a real crystal may have lost at 300 K. Another order, even of nearly the same energy, can halve or double a heavy mass.", "Values are capped at 50 mₑ. A heavier mass is only rough, and the interpolation's noise can make it far too light.", "The calculated cell is nearly 4 copies of a smaller one. That folds the bands, so the next band can be the same one, brought from another wavevector.", "The remaining notes are on the crystal's structure and ground state.", "Pm is calculated as trivalent, with its 4f electrons held in the core, so their moment and levels are left out. Its PAW file is pslibrary's, regenerated with an added f projector that was set by agreement with VASP.", "r²SCAN leaves the 4f electron of trivalent Ce at the Fermi level, which can make an insulator a metal. A partly filled 4f shell has several states in r²SCAN, and a calculation can end in one that is up to 0.1 eV per atom above the lowest.", "Beside the open 4f shell of trivalent Ce, Eu or Yb, the gap in r²SCAN+rVV10 usually opens at the 4f levels, and was 4 to 8 times too narrow in our tests on five oxides.", "r²SCAN+rVV10 can choose the wrong magnetic order, or give one to a crystal that really has none."], "caution": "Some of these results are doubtful; see the notes after them.", "structure": {"cell": {"a": 8.392, "c": 24.12}, "sites": [["Cs", "3a", 0, 0, 0], ["Cs", "9e", 0.5, 0, 0], ["Ce", "3b", 0, 0, 0.5], ["Pm", "9d", 0.5, 0, 0.5], ["S", "6c", 0, 0, 0.2291], ["S", "18h", 0.1652, 0.8348, 0.1041]], "relaxed_in": "r²SCAN+rVV10", "starting_structure": "a calculated one from the Alexandria database"}, "values": {"electron_mass_mₑ": 0.56, "electron_masses_by_direction_mₑ": {"in the ab plane": 0.53, "along c": 0.63}, "electron_density_of_states_mass_mₑ": 0.88, "effective_density_of_conduction_states_at_300_K_per_cm3": 2.1e+19, "distance_to_the_next_conduction_band_of_its_spin_eV": 0.0, "distance_to_the_conduction_bottom_of_the_other_spin_eV": 0.02, "hole_mass_mₑ": "over 50", "hole_masses_by_direction_mₑ": {"in the ab plane": "over 50", "along c": "over 50"}, "hole_density_of_states_mass_mₑ": 15, "effective_density_of_valence_states_at_300_K_per_cm3": 1.4e+21, "distance_to_the_next_valence_band_of_its_spin_eV": 1.96, "distance_to_the_valence_top_of_the_other_spin_eV": 1.94}, "ground_state": {"method": "r²SCAN+rVV10", "program": "our DFT code", "energy_above_hull_meV_per_atom": 3, "magnetic_order_without_the_4f_moments_of_Pm": "ferromagnetic", "kind_of_order_is_decided_in_this_method": false}, "notes_on_the_results": {"notes": ["Two bands of one spin meet at the conduction bottom, to within 5 meV.", "Holes: 830 mₑ in the ab plane and 890 along c, with a harmonic mean of 850. Their density-of-states mass, that of one band with both spins which would hold as many carriers as all their valleys do, is 14.9 mₑ. At the edge's own wavevector, the next band of its spin lies 1.96 eV lower. Among the states within 0.1 eV of the edge, that vertical distance is no smaller. The other spin's edge lies about 1.94 eV lower.", "The gap of these bands, 0.54 eV, is well under HSE06's, 2.72, so their edges may be other states than the real ones, or have other shapes.", "The conduction band may be cerium's 4f, which r²SCAN misplaces.", "The remaining notes are on the crystal's structure and ground state.", "The magnetic order is undecided, since the lowest states are too close to rank with confidence. The spins lie 8.4 Å or more apart and hardly couple, so they would be paramagnetic at all but the lowest temperatures."]}, "run_times": {"this_property": ["Our DFT code, r²SCAN+rVV10 single point with band energies, 6 runs (16 atoms, 128 k-points, spin-polarised): from 54 s (bands at 17 k-points) to 3.2 min (bands at 320 k-points) on 16 vCPUs (Intel Xeon), summing to 11 min.", "BoltzTraP2, band interpolation and Boltzmann transport (16 atoms, 7 bands, 364 irreducible k-points): 10 s on 4 vCPUs (AMD EPYC).", "Together these used 2.8 vCPU-hours."]}}